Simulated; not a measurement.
{"formula": "RbCoScCl6", "space_group": "C2", "property": "magnetic ordering temperature, exchange couplings and magnons", "method": {"name": "r²SCAN+U+rVV10 (U = 2.3 eV on Co) fit to collinear orders' energies, with a classical Monte Carlo", "program": "The DFT code and UppASD 6.0.2", "known_error": "On oxides and fluorides with a U it was mostly too low, and came within a quarter of the measured ordering temperature for 7 of 9 in our first test but only 1 of 11 in a second, where it gave 0.1 to 2 times the measured one, and it was far too high for a ferromagnetic iodide."}, "notes": ["These values belong to the calculated collinear order, which may well not be the real one, and another order would have others.", "The couplings are from the energies of collinear orders, with the relaxed crystal held. 12 runs were made, in cells of up to 36 atoms. The k-meshes have 12 to 24 points.", "The model leaves out anisotropy, which can hold a collinear order against a small gain.", "The Curie–Weiss temperature is much rougher than an ordering temperature, and can have the wrong sign where couplings compete.", "A coupling's neighbours are the number of such pairs that an atom of its first site has, on average.", "With the same couplings, quantum spins S would have mean-field and Curie–Weiss temperatures (S + 1)/S times as large as these classical ones.", "With a U the couplings and magnons may still be too strong. Classical spins order too low, which can hide that in the temperature.", "The remaining notes are on the crystal's structure and ground state.", "The crystal's structure is within 0.1 Å of space group P312.", "In our tests on five chlorides and bromides, the gap in r²SCAN with a U was up to 1.5 eV too narrow.", "r²SCAN+U+rVV10 can choose the wrong magnetic order, or give one to a crystal that really has none.", "With a U, an order of the d orbitals can distort a crystal far more than it really does."], "caution": "Some of these results are doubtful; see the notes after them.", "structure": {"cell": {"a": 6.382, "b": 11.093, "c": 7.24, "beta": 90.09}, "sites": [["Rb", "2a", 0, 0, 0], ["Co", "2b", 0, 0.6667, 0.5], ["Sc", "2b", 0, 0.3339, 0.5], ["Cl", "4c", 0.1253, 0.5022, 0.6984], ["Cl", "4c", 0.1802, 0.815, 0.6944], ["Cl", "4c", 0.1872, 0.1838, 0.6958]], "relaxed_in": "r²SCAN+U+rVV10 (U = 2.3 eV on Co)", "starting_structure": "a calculated one from the Alexandria database"}, "values": {"curie_temperature_K": null, "mean_field_temperature_K": null, "curie_weiss_temperature_K": -1.1, "model_keeps_the_order": false, "magnon_bandwidth_meV": null, "mean_spins_with_what_they_induce_μB": {"Co": 3.0}, "chief_couplings": [{"pair": "Co–Co", "distance_Å": 6.38, "neighbours": 2, "J_meV": -0.08}, {"pair": "Co–Co", "distance_Å": 6.4, "neighbours": 4, "J_meV": -0.03}, {"pair": "Co–Co", "distance_Å": 7.24, "neighbours": 2, "J_meV": -0.01}]}, "ground_state": {"method": "r²SCAN+U+rVV10", "program": "dft", "energy_above_hull_meV_per_atom": 30, "magnetic_order": "ferromagnetic", "kind_of_order_is_decided_in_this_method": false}, "notes_on_the_results": {"notes": ["They are fitted to E = −Σ J e·e over pairs of unit vectors, so a positive J favours parallel spins. There are 3 couplings, out to 7.2 Å, which take in those of longer bonds. The fit misses the energies by 0.00 meV per spin, where those energies span 0.23 meV per spin. One of the orders lies 0.22 meV per spin below the calculated order.", "All of one atom's couplings add up to: Co −0.28 meV.", "Cooled in UppASD, the model ends in a spiral with a period of about 9.0 Å, 0.23 meV per spin below this order. In that state the Co–Co pairs at 6.38 Å that are parallel in this order have a mean cosine of −0.94, and the Co–Co pairs at 6.40 Å that are parallel in this order have a mean cosine of −0.17.", "In a classical Monte Carlo (UppASD) the cooled state orders at 0.25 K, against 0.69 K in mean field. Since that state isn't the collinear order that was calculated, neither of its temperatures is given as a value.", "The remaining notes are on the crystal's structure and ground state.", "The crystal's relaxation began in space group P312 with 9 atoms in the primitive cell, and didn't keep that symmetry.", "The magnetic order is undecided, since the lowest states are too close to rank with confidence."]}, "run_times": {"this_property": ["r²SCAN+U+rVV10 single point, 8 runs (spin-polarised): from 12 s (18 atoms, 16 k-points) to 42 s (36 atoms, 12 k-points) on 16 vCPUs, summing to 2.7 min.", "r²SCAN+U+rVV10 single point, 4 runs (18 atoms, 16 k-points, spin-polarised): 24 to 62 s each on 4 vCPUs (Intel Xeon), summing to 2.3 min.", "UppASD, classical Heisenberg Monte Carlo temperature scan with the model's ground state (1 spin and 4 couplings per cell, supercells of some thousands of spins): 21 s on 16 vCPUs (Intel Xeon).", "Together these used 58 vCPU-minutes."]}}